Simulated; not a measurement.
{"material": "amorphous SiO₂/largely crystalline HfO₂ with an oxide layer of 50% Gd and 50% Sc, at 3.6×10¹⁴ cations/cm²", "family": "thinner and thicker dipole layers between amorphous silica and largely crystalline hafnia", "design": {"dopant": "Gd", "codopant": "Sc", "share": 50, "cations": 4}, "added_cations_1e14_per_cm2": {"Gd": 1.81, "Sc": 1.81}, "method": "Learned potentials made this structure. NEP89 quenched the two films, and PET-MAD relaxed them, and then, with every mass set to 25 u, melted the middle of the stack at 5000 K, held it at 3200 K for 4.5 ps, cooled it to 1400 K in 9 ps and then to 100 K, and relaxed it. r²SCAN in VASP at 420 eV (PAW, Γ point, dipole correction) then relaxed it for up to 12 steps, towards 0.12 eV/Å. Atoms tagged 0 stayed where the potentials put them, and those tagged 2 moved as one body. A threshold shift is the vacuum step of a blank, which is the same stack with a layer of HfO₂, less this stack's. The learned potential is poor for open 4f shells, so it melted Y in place of Gd, and only the DFT relaxation tells the two apart. There Gd is trivalent, with its 4f electrons held in the core, so their levels are left out of the gap. Our DFT code has no PAW file of Eu, Gd or Yb with 4f in the core, so VASP calculated these cells. The undoped ones are our DFT code's. The blank's layer has as many cations as this one. What HSE06 adds to the blank is taken from a blank with eight. No cell was tested for whether bonds still join the silica to the hafnia.", "check_against_measurements": "At this dose the method failed its check. With La, Al and Y, mean shifts from the blank were 0.165 V off, where predicting no shift gives 0.166, though the three came out in the measured order. From the stack with no layer, which wasn't the check's zero, they were 0.05 V off. The measured values were interpolated or scaled from other doses, and the other elements and quantities are unchecked at this one. Measured with Gd alone, in other stacks: about −0.35 V from a cap of unknown dose, though +0.11 V without the gate's silicon overlayer (Caraveo-Frescas et al., Applied Physics Letters, 2012). Measured with Sc alone, in other stacks: −0.05 V for a whole film of its oxide, with fixed charge taken out (Adachi et al., ECS Transactions 11(4), 157, 2007).", "limits": "There is no silicon channel, gate metal or fixed charge, and the layer was put at the interface by hand. The potentials have no explicit long-range electrostatics. PET-MAD's energies favour large dipoles more than r²SCAN's do, so it probably exaggerates differences between layers. The slab's free faces can set its gap. The melt's height is fixed by an assumed volume for each oxide, which the added thickness mostly repeats.", "note": "This is one small glass. Its step scatters from glass to glass by 0.6 to 1.2 V, depending on the layer, so only the mean of many is a prediction. A state's shares are of its weight inside VASP's PAW spheres, and another division would give other shares.", "zero_of_the_shifts": "The blank only adds HfO₂ to HfO₂, which should shift nothing, yet its vacuum step lies 0.21 ± 0.05 V from that of the stack with no layer, for an unknown cause. So the zero of these shifts is unsure by about that much, and those from the blank were mostly more negative than the measured ones. This layer's mean shift is negative from the blank and positive from the stack with no layer, so the calculation doesn't show which way it moves a threshold.", "threshold_shift_of_all_cells_V": {"mean": -0.132, "standard_error": 0.083, "cells": 128, "mean_from_the_stack_with_no_layer": 0.081}, "r2SCAN": {"vacuum_step_hafnia_less_silica_eV": -0.084, "slab_gap_eV": 4.037, "highest_filled_state_shares": {"O": 0.93, "Si": 0.0, "Hf": 0.07, "Sc": 0.0, "Gd": 0.0}, "lowest_empty_state_shares": {"O": 0.46, "Si": 0.4, "Hf": 0.09, "Sc": 0.02, "Gd": 0.03}, "threshold_shift_V": -0.916, "largest_force_left_eV_per_angstrom": 0.091, "dopants": {"Gd": {"effective_coordination_number": 5.41, "oxygen_bond_angstrom": 2.331, "share_of_its_oxygens_on_Si": 0.27, "share_of_its_oxygens_on_Hf": 0.82}, "Sc": {"effective_coordination_number": 4.96, "oxygen_bond_angstrom": 2.101, "share_of_its_oxygens_on_Si": 0.56, "share_of_its_oxygens_on_Hf": 0.67}}, "Si_O_Si_bridges": 44, "oxygens_on_one_Si": 8, "O_O_bonds": 0}, "structure_from_the_learned_potentials": {"cell_angstrom": [10.5, 10.5, 28.0], "elements": "O O Si O O O O Si Si O O Si O O O Si O O Si Si Si O O Si O O O Si O O Si Si O O O O O Si Si O O O Si Si O O Si O O Si O O O O O O O O O Si O Si Si O O O O Si Si O O Si O Hf O Hf O Hf Hf O O Hf Hf O O O O Hf O O O O O O O Hf O Hf O Hf O Hf O O Hf O O Hf O O O Hf O Hf O O O O O Hf O O O Hf O O O O Hf Hf O Hf Hf Hf O O O Hf O O O O O Hf Sc Gd O O Sc O O O Gd O", "tags": "0111010001010011100100100000110011000100101011101110101000011010111101111122111211212222112221121111121221112222222211111211121212211212222112221111111111", "positions_angstrom": [[2.293, 9.936, 7.291], [7.826, 0.731, 10.157], [4.595, 7.612, 11.967], [1.902, 4.989, 13.839], [10.026, 10.475, 7.496], [9.19, 5.635, 11.747], [7.614, 9.796, 6.188], [3.198, 8.731, 6.697], [0.568, 2.601, 8.764], [5.954, 0.288, 14.594], [9.346, 1.275, 5.399], [2.867, 9.99, 12.42], [1.461, 1.271, 8.772], [9.196, 4.045, 5.531], [5.155, 2.123, 12.652], [6.622, 6.303, 9.858], [3.999, 2.16, 15.044], [6.15, 9.936, 8.343], [1.002, 10.329, 8.191], [5.329, 1.79, 14.244], [3.392, 6.002, 7.573], [3.493, 7.612, 7.85], [7.213, 4.994, 13.271], [0.441, 7.893, 5.897], [5.853, 1.203, 6.381], [0.282, 7.858, 7.538], [1.754, 5.787, 7.64], [6.083, 5.442, 6.839], [8.009, 7.165, 9.958], [5.296, 0.455, 10.679], [0.398, 6.431, 8.349], [9.341, 2.633, 6.32], [6.933, 4.882, 10.602], [4.005, 2.678, 10.17], [2.081, 8.043, 5.625], [0.166, 2.857, 7.222], [4.703, 9.292, 6.215], [3.119, 3.976, 9.841], [6.062, 10.117, 6.727], [10.09, 9.16, 5.315], [3.053, 4.613, 11.342], [6.029, 2.026, 8.842], [3.144, 5.276, 12.821], [9.2, 10.286, 6.091], [0.727, 9.565, 9.655], [1.576, 3.711, 9.399], [0.116, 9.693, 11.154], [9.614, 5.577, 7.753], [9.908, 0.632, 11.526], [4.374, 1.619, 11.318], [9.749, 2.517, 9.672], [6.267, 6.156, 8.282], [3.234, 6.821, 12.388], [4.55, 5.86, 6.372], [1.272, 9.614, 12.33], [10.116, 6.56, 5.385], [7.469, 5.895, 6.065], [5.995, 3.833, 6.842], [8.076, 2.392, 7.3], [6.356, 0.591, 9.495], [3.916, 9.048, 11.652], [9.087, 5.544, 6.176], [8.917, 1.746, 10.814], [3.85, 4.76, 8.543], [9.698, 8.386, 11.491], [4.326, 4.859, 13.907], [5.408, 7.051, 10.674], [9.38, 6.943, 10.804], [6.465, 2.39, 7.325], [8.352, 2.962, 11.767], [0.224, 6.607, 9.916], [7.914, 4.569, 11.899], [6.376, 4.261, 18.909], [6.315, 3.413, 16.965], [4.676, 0.46, 20.675], [8.168, 1.722, 22.254], [10.422, 8.673, 15.244], [1.303, 5.6, 18.492], [2.918, 3.808, 15.363], [6.414, 2.873, 22.683], [3.128, 6.906, 18.443], [6.588, 8.446, 17.529], [9.914, 4.308, 21.152], [0.341, 2.402, 17.908], [4.675, 5.71, 20.67], [9.92, 0.432, 22.628], [1.164, 0.466, 20.671], [4.67, 6.97, 22.251], [4.542, 4.462, 16.742], [5.465, 7.62, 13.334], [9.923, 8.123, 22.681], [8.171, 8.438, 20.868], [4.672, 8.437, 20.863], [6.23, 9.664, 19.053], [1.802, 4.929, 16.654], [4.668, 1.722, 22.254], [5.984, 1.434, 17.346], [4.559, 5.521, 18.561], [1.38, 2.461, 15.225], [7.623, 1.004, 15.824], [4.571, 9.435, 17.0], [1.165, 1.723, 22.253], [9.492, 1.24, 15.137], [1.164, 3.19, 20.861], [1.167, 6.973, 22.248], [2.916, 9.724, 19.04], [1.334, 10.138, 16.889], [10.15, 3.065, 16.176], [6.424, 0.432, 22.626], [4.667, 3.184, 20.859], [2.917, 5.68, 22.613], [9.92, 9.56, 21.155], [8.163, 5.716, 20.671], [2.916, 4.303, 21.149], [8.165, 3.189, 20.863], [1.159, 5.713, 20.668], [6.001, 7.584, 15.787], [2.891, 4.459, 19.096], [9.914, 4.926, 15.612], [9.867, 8.913, 17.215], [6.163, 6.815, 18.613], [2.918, 8.12, 22.679], [2.96, 7.791, 15.538], [4.643, 0.45, 18.515], [9.882, 4.963, 18.823], [6.418, 5.68, 22.627], [3.123, 1.691, 18.321], [6.418, 8.122, 22.685], [2.668, 8.514, 17.356], [6.423, 9.556, 21.157], [8.176, 0.465, 20.673], [1.318, 0.878, 18.604], [7.996, 5.674, 18.394], [6.416, 4.307, 21.154], [8.008, 9.763, 16.708], [9.915, 2.874, 22.681], [2.918, 0.431, 22.622], [8.169, 6.97, 22.255], [2.916, 2.872, 22.679], [8.5, 7.516, 17.806], [10.222, 9.862, 18.915], [1.17, 8.44, 20.857], [9.914, 5.682, 22.623], [2.921, 9.556, 21.154], [6.107, 5.878, 14.596], [0.786, 6.497, 15.212], [2.964, 0.965, 11.773], [0.795, 7.369, 17.466], [4.649, 8.856, 14.915], [7.241, 5.179, 16.565], [3.105, 10.049, 14.008], [8.233, 2.621, 16.907], [0.94, 0.152, 14.758], [6.519, 2.694, 14.943]]}, "structure_after_r2SCAN": {"cell_angstrom": [10.5, 10.5, 28.0], "elements": "O O Si O O O O Si Si O O Si O O O Si O O Si Si Si O O Si O O O Si O O Si Si O O O O O Si Si O O O Si Si O O Si O O Si O O O O O O O O O Si O Si Si O O O O Si Si O O Si O Hf O Hf O Hf Hf O O Hf Hf O O O O Hf O O O O O O O Hf O Hf O Hf O Hf O O Hf O O Hf O O O Hf O Hf O O O O O Hf O O O Hf O O O O Hf Hf O Hf Hf Hf O O O Hf O O O O O Hf Sc Gd O O Sc O O O Gd O", "tags": "0111010001010011100100100000110011000100101011101110101000011010111101111122111211212222112221121111121221112222222211111211121212211212222112221111111111", "positions_angstrom": [[2.293, 9.936, 7.291], [7.811, 0.715, 10.164], [4.481, 7.471, 11.85], [1.788, 4.782, 13.662], [10.026, 10.475, 7.496], [9.168, 5.588, 11.741], [7.614, 9.796, 6.188], [3.198, 8.731, 6.697], [0.568, 2.601, 8.764], [5.834, 0.141, 14.39], [9.346, 1.275, 5.399], [2.81, 9.846, 12.256], [1.461, 1.271, 8.772], [9.196, 4.045, 5.531], [4.976, 2.053, 12.518], [6.597, 6.209, 9.853], [3.843, 1.976, 14.897], [6.15, 9.936, 8.343], [1.002, 10.329, 8.191], [5.178, 1.638, 14.09], [3.392, 6.002, 7.573], [3.493, 7.612, 7.85], [7.132, 4.898, 13.186], [0.441, 7.893, 5.897], [5.853, 1.203, 6.381], [0.282, 7.858, 7.538], [1.754, 5.787, 7.64], [6.083, 5.442, 6.839], [7.948, 7.113, 9.975], [5.248, 0.372, 10.619], [0.398, 6.431, 8.349], [9.341, 2.633, 6.32], [6.973, 4.771, 10.52], [3.888, 2.525, 9.982], [2.081, 8.043, 5.625], [0.166, 2.857, 7.222], [4.703, 9.292, 6.215], [3.109, 3.91, 9.771], [6.062, 10.117, 6.727], [10.09, 9.16, 5.315], [3.125, 4.455, 11.284], [6.029, 2.026, 8.842], [3.074, 5.146, 12.74], [9.2, 10.286, 6.091], [0.704, 9.535, 9.618], [1.546, 3.742, 9.359], [0.059, 9.63, 11.1], [9.614, 5.577, 7.753], [9.906, 0.58, 11.512], [4.248, 1.514, 11.177], [9.753, 2.481, 9.672], [6.267, 6.156, 8.282], [3.113, 6.686, 12.275], [4.55, 5.86, 6.372], [1.216, 9.458, 12.245], [10.116, 6.56, 5.385], [7.469, 5.895, 6.065], [5.995, 3.833, 6.842], [8.076, 2.392, 7.3], [6.35, 0.582, 9.493], [3.805, 8.888, 11.437], [9.087, 5.544, 6.176], [8.923, 1.708, 10.814], [3.85, 4.76, 8.543], [9.601, 8.363, 11.433], [4.215, 4.724, 13.838], [5.311, 6.864, 10.598], [9.329, 6.895, 10.792], [6.465, 2.39, 7.325], [8.377, 2.907, 11.778], [0.19, 6.593, 9.911], [7.902, 4.496, 11.865], [6.231, 4.071, 18.691], [6.158, 3.194, 16.805], [4.525, 0.256, 20.416], [8.017, 1.518, 21.995], [10.238, 8.498, 15.016], [1.164, 5.421, 18.26], [2.759, 3.615, 15.206], [6.263, 2.669, 22.424], [2.982, 6.706, 18.162], [6.485, 8.254, 17.342], [9.763, 4.103, 20.893], [0.181, 2.156, 17.681], [4.524, 5.506, 20.41], [9.77, 0.227, 22.369], [1.014, 0.261, 20.412], [4.519, 6.765, 21.992], [4.4, 4.266, 16.553], [5.361, 7.502, 13.191], [9.773, 7.918, 22.422], [8.02, 8.234, 20.609], [4.522, 8.232, 20.604], [6.078, 9.478, 18.82], [1.604, 4.709, 16.444], [4.518, 1.518, 21.995], [5.838, 1.225, 17.139], [4.414, 5.354, 18.34], [1.217, 2.29, 15.015], [7.478, 0.823, 15.638], [4.416, 9.244, 16.79], [1.015, 1.518, 21.994], [9.329, 1.076, 14.925], [1.014, 2.985, 20.602], [1.016, 6.769, 21.989], [2.758, 9.511, 18.794], [1.171, 9.919, 16.663], [9.986, 2.869, 15.975], [6.274, 0.227, 22.367], [4.517, 2.98, 20.6], [2.766, 5.476, 22.354], [9.77, 9.355, 20.896], [8.013, 5.511, 20.412], [2.766, 4.099, 20.89], [8.014, 2.984, 20.604], [1.008, 5.509, 20.409], [5.873, 7.402, 15.639], [2.751, 4.288, 18.852], [9.721, 4.707, 15.365], [9.719, 8.712, 16.98], [6.04, 6.618, 18.394], [2.767, 7.916, 22.42], [2.824, 7.629, 15.295], [4.48, 0.234, 18.283], [9.742, 4.765, 18.565], [6.268, 5.476, 22.368], [2.963, 1.466, 18.062], [6.267, 7.917, 22.426], [2.515, 8.319, 17.106], [6.273, 9.351, 20.898], [8.025, 0.26, 20.413], [1.169, 0.652, 18.372], [7.857, 5.48, 18.178], [6.266, 4.102, 20.894], [7.873, 9.58, 16.499], [9.765, 2.67, 22.422], [2.767, 0.226, 22.362], [8.019, 6.766, 21.996], [2.766, 2.667, 22.42], [8.368, 7.304, 17.568], [10.074, 9.641, 18.68], [1.019, 8.235, 20.598], [9.764, 5.477, 22.364], [2.77, 9.351, 20.895], [5.997, 5.672, 14.569], [0.571, 6.305, 14.962], [2.846, 0.81, 11.576], [0.647, 7.173, 17.223], [4.55, 8.699, 14.734], [7.069, 4.971, 16.36], [3.088, 9.935, 13.825], [8.077, 2.432, 16.715], [0.8, -0.004, 14.536], [6.367, 2.535, 14.786]]}, "run_times": ["melt and quench of 2 cells with the learned potential PET-MAD, 64 runs (154 atoms): 2,725 to 5,747 s each on 4 vCPUs (AMD EPYC, Intel Xeon).", "r²SCAN relaxation in VASP, 128 runs (154 atoms): 889 to 4,118 s each on 16 vCPUs (AMD EPYC, Intel Xeon).", "HSE06 single point in VASP, 4 runs (154 atoms): 1,072 to 1,148 s each on 16 vCPUs (AMD EPYC, Intel Xeon)."]}